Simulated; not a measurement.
{"formula": "Tl2PbV3F12", "space_group": "C2/m", "property": "band gap", "method": {"name": "HSE06, without phonons or spin–orbit coupling", "program": "dft", "known_error": "In our tests HSE06 and r²SCAN disagreed on which magnets are half-metals, as on Co₂MnSi and Co₂FeSi, and we have no test of one spin's gap against measurement."}, "notes": ["HSE06 exaggerates a metal's splitting of the spins, and can make a half-metal of one that really has no such gap, or no moments.", "The calculation keeps the crystal's symmetry, so it could miss a gap that needs orbitals or charges to order, or atoms to pair.", "The remaining notes are on the crystal's structure and ground state.", "r²SCAN+U can choose the wrong magnetic order, or give one to a crystal that really has none.", "With a U, an order of the d orbitals can distort a crystal far more than it really does."], "caution": "The crystal's structure or ground state is in some doubt; see the notes after the results.", "structure": {"cell": {"a": 12.85, "b": 7.484, "c": 7.036, "beta": 122.89}, "sites": [["Tl", "4i", 0.3562, 0, 0.1294], ["Pb", "2a", 0, 0, 0], ["V", "2c", 0, 0, 0.5], ["V", "4f", 0.25, 0.25, 0.5], ["F", "4i", 0.1328, 0, 0.8052], ["F", "4i", 0.3065, 0, 0.5591], ["F", "8j", 0.0754, 0.1808, 0.4097], ["F", "8j", 0.1828, 0.213, 0.1727]], "relaxed_in": "r²SCAN+U (U = 1 eV on V)", "starting_structure": "a calculated one from the Alexandria database"}, "values": {"band_gap_eV": 0.0, "gap_of_one_spin_eV": 3.59, "sizes_of_the_largest_moments_within_atomic_spheres_μB": {"V": 1.89}}, "ground_state": {"method": "r²SCAN+U", "program": "dft", "energy_above_hull_meV_per_atom": 7, "band_gap_eV": 0.0, "band_gap_with_spin_orbit_eV": 0.0, "magnetic_order": "ferrimagnetic", "kind_of_order_is_decided_in_this_method": false}, "notes_on_the_results": {"notes": ["The bands touch, cross or nearly do, so any gap is under 0.05 eV.", "The band edges aren't followed once the gap has closed, so how far the bands overlap or have crossed is unknown.", "It is a half-metal in HSE06: the minority spin has a gap of 3.59 eV, with the Fermi level about 2.8 eV above the gap's lower edge.", "In r²SCAN+U it is a half-metal too.", "The remaining notes are on the crystal's structure and ground state.", "The crystal's relaxation moved far from the starting structure.", "The crystal's relaxation began in space group R-3m with 18 atoms in the primitive cell, and didn't keep that symmetry.", "The magnetic order is undecided, since the lowest states are too close to rank with confidence.", "Against the structure on which the magnetic orders were first compared, the lowest one's relaxation strains the crystal by up to 5.3% and shifts atoms by up to 0.64 Å.", "The ground state's Fermi level lies about 0.3 eV above a gap of about 0.5 eV, with 1 electron between them for every 18 atoms, and about 0.4 eV below a gap of about 1.0 eV, with 2 holes between them for every 18 atoms.", "The crystal comes out as a metal with its U, which suits insulators: a U favours moments, and an order of charges or orbitals that would open a gap can be missed."]}, "run_times": {"this_property": ["HSE06 single point with band energies (18 atoms, 60 k-points, bands at 8 k-points, spin-polarised): 2.3 min on 16 vCPUs (Intel Xeon).", "HSE06 single point with band energies (18 atoms, 60 k-points, bands at 8 k-points, spin-polarised): 43 s on 32 vCPUs (AMD EPYC).", "PBEsol+U single point, 2 runs (18 atoms, 2×2×2 k-mesh, spin-polarised): 5 to 6 s each on 4 vCPUs (AMD EPYC).", "PBEsol+U search for the lowest filling of the orbitals (18 atoms, 2×2×2 k-mesh, spin-polarised, light settings): 36 s on 4 vCPUs (AMD EPYC).", "Together these used 63 vCPU-minutes."]}}